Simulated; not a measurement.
{"formula": "MgIn2S4", "space_group": "I-42m", "property": "band gap under pressure", "method": {"name": "r²SCAN+rVV10, from cells of slightly less and more volume with the shape and atoms relaxed, at 0 K", "program": "dft", "known_error": "In our tests of r²SCAN on nine mostly stiff crystals without moments, the gap's dE/d ln V was on average 1.0 eV from the measured one and its dE/dP 7 meV per GPa, though a soft crystal's error per GPa can be many times that."}, "notes": ["The remaining notes are on the crystal's structure and ground state.", "The gap in r²SCAN+rVV10 is typically 20 to 30% too narrow, by our tests."], "values": {"gap_slope_with_pressure_meV_per_GPa": 38.2, "gap_slope_with_log_volume_eV": -1.4, "least_direct_gap_slope_with_log_volume_eV": -1.4, "hydrostatic_bulk_modulus_GPa": 36.7}, "structure": {"cell": {"a": 5.543, "c": 11.323}, "sites": [["Mg", "2a", 0, 0, 0], ["In", "4d", 0, 0.5, 0.25], ["S", "8i", 0.2378, 0.2378, 0.3831]], "relaxed_in": "r²SCAN+rVV10", "starting_structure": "a calculated one from the Alexandria database"}, "ground_state": {"method": "r²SCAN+rVV10", "program": "dft", "energy_above_hull_meV_per_atom": 60, "band_gap_eV": 2.19, "magnetic_order": "none"}, "notes_on_the_results": {"notes": ["With 2% less and more volume (steps of 0.02 in ln V), and the shape and atoms relaxed, the pressure changes by +0.77 and −0.70 GPa, which is a bulk modulus of 36.7 GPa. Each 1% of volume changes a by 0.26% and c by 0.49%.", "The r²SCAN+rVV10 gap changes by +26 meV when squeezed and by −30 meV when stretched, so dE/d ln V is −1.40 eV and dE/dP is 38.2 meV per GPa.", "The gap stays direct, so the least direct gap has nearly the same slope.", "The remaining notes are on the crystal's structure and ground state.", "The crystal lies 60 meV per atom above another structure of this formula, one from the Materials Project in space group Fd-3m."]}, "run_times": {"this_property": ["r²SCAN+rVV10 relaxation in a fixed cell, 5 runs (7 atoms, 245 k-points): from 5 s (2 steps) to 17 s (3 steps) on 16 vCPUs, summing to 44 s.", "r²SCAN+rVV10 single point with band energies, 3 runs (7 atoms, 75 k-points, bands at 40 k-points): 12 to 13 s each on 4 vCPUs (Intel Xeon), summing to 38 s.", "Together these used 14 vCPU-minutes."]}}